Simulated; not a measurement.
{"formula": "RbK2AlAs2", "space_group": "Ibam", "property": "band gap", "method": {"name": "HSE06, without phonons or spin–orbit coupling, but for the values that name the coupling", "program": "dft", "known_error": "In our tests on 150 semiconductors to which it gave 1 to 4 eV, HSE06 missed the measured gap by 0.3 eV on average, and was up to about 1 eV too narrow in ionic ones."}, "structure": {"cell": {"a": 8.254, "b": 14.013, "c": 6.637}, "sites": [["Rb", "4a", 0, 0, 0.25], ["K", "8j", 0.1899, 0.3173, 0], ["Al", "4b", 0.5, 0, 0.25], ["As", "8j", 0.1717, 0.5922, 0]], "relaxed_in": "r²SCAN+rVV10", "starting_structure": "a calculated one from the Alexandria database"}, "values": {"band_gap_eV": 1.11, "gap_type": "direct", "valence_top_at": "Γ", "conduction_bottom_at": "Γ", "least_direct_gap_eV": 1.11, "band_gap_with_spin_orbit_eV": 1.11}, "ground_state": {"method": "r²SCAN+rVV10", "program": "dft", "energy_above_hull_meV_per_atom": 23, "band_gap_eV": 0.76, "magnetic_order": "none"}, "notes_on_the_results": {"notes": ["Spin–orbit coupling doesn't change the gap in r²SCAN on this structure, and so is taken not to change HSE06's."]}, "run_times": {"this_property": ["HSE06 single point with band energies (12 atoms, 48 k-points, bands at 4 k-points): 39 s on 16 vCPUs (Intel Xeon).", "r²SCAN single point, 2 runs (12 atoms): 8 s (32 k-points) and 18 s (120 k-points) on 4 vCPUs (Intel Xeon).", "r²SCAN single point with band energies (12 atoms, 72 k-points, bands at 76 k-points): 13 s on 16 vCPUs (Intel Xeon).", "r²SCAN single point with band energies (12 atoms, 72 k-points, bands at 4 k-points): 14 s on 4 vCPUs (Intel Xeon).", "r²SCAN+SOC single point with band energies (12 atoms, 48 k-points, with a search for the band edges over many further k-points): 21 s on 16 vCPUs (Intel Xeon).", "Together these used 22 vCPU-minutes.", "Of these, the runs added for a study of the band edges with spin–orbit coupling (methods run: r²SCAN, r²SCAN+SOC) used 12 vCPU-minutes.", "A calculation may also rest on runs that weren't added for it."]}}